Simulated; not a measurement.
{"formula": "ZnIn2O4", "space_group": "Fd-3m", "property": "lattice thermal conductivity", "of": {"temperature_K": 600}, "method": {"name": "the phonons' Boltzmann equation with three-phonon, four-phonon and isotope scattering, and wave-like tunnelling between branches, on forces from r²SCAN", "program": "The DFT code, phono3py 4.13 and FourPhonon 1.3, with our own scripts for the force constants", "known_error": "In our test of r²SCAN near 300 K on 44 crystals that are bonded in three dimensions, it lay typically 13% above single crystals' measured values and 50% above polycrystals', and one in ten was off by a factor of 2."}, "notes": ["The crystal is taken as perfectly ordered, and any mixing of its elements on one kind of site, as in a solid solution, would usually lower the conductivity, and greatly if their masses differ widely.", "The conductivity is a mean over directions, for the perfect lattice as it is at 0 K, whether or not that survives to this temperature.", "The force constants were fitted to the forces in 44 randomly displaced supercells, with Born charges found by perturbation theory with r²SCAN.", "The strongest bonds set the cubic forces' share, which says little of a loosely held atom.", "The carriers' medians are weighted by the heat that each mode carries, and that of the free path needn't be the product of the other two. These medians follow whichever modes still carry the heat, so more scattering can raise them.", "Branches are counted from the lowest at each wavevector.", "The phonons' mesh has 729 wavevectors, and a listed mode's share of the heat is that of all its equivalent wavevectors together. The modes nearest Γ also stand for the longer waves that the mesh misses, so their shares, and those of the lowest frequencies, depend on the mesh.", "Tunnelling between branches is in the conductivity, and is left out of the shares of the heat and of the medians.", "The grains' walls are taken to scatter every phonon.", "Wavevectors q are in the reciprocal axes of the conventional cell.", "The remaining notes are on the crystal's structure and ground state.", "The gap of an oxide of Zn, Cd, In or tetravalent Sn in r²SCAN is often half the real one."], "caution": "The crystal's structure or ground state is in some doubt; see the notes after the results.", "values": {"conductivity_W_per_m_K": 8.1, "isotopically_pure_conductivity_W_per_m_K": 8.1, "conductivity_in_100_nm_grains_W_per_m_K": 4.8, "frequency_below_which_heat_is_carried_in_100_nm_grains_cm-1": {"50%": 75, "90%": 181}, "percent_of_heat_by_the_lowest_three_branches_in_100_nm_grains": 66, "lattice_thermal_diffusivity_mm2_per_s": 2.6, "isochoric_heat_capacity_MJ_per_m3_K": 3.07, "heat_carriers": {"median_free_path_nm": 55, "median_speed_km_per_s": 2.9, "median_lifetime_ps": 17, "percent_of_heat_capacity_that_carries_half_the_heat": 0.57}, "frequency_below_which_heat_is_carried_cm-1": {"50%": 53, "90%": 136}, "percent_of_heat_by_frequency_cm-1": {"0 to 40": 27, "40 to 60": 31, "60 to 80": 15, "80 to 100": 8, "100 to 120": 6, "120 to 140": 3, "140 to 160": 2, "160 to 180": 2, "180 to 200": 1, "over 200": 5}, "percent_of_heat_by_branch": {"1": 28, "2": 31, "3": 19, "4": 2, "5": 2, "6": 6, "7 to 42": 12}, "modes_that_carry_the_most_heat": [{"branch": 3, "at": "q = (1/9, 1/9, 1/9)", "equivalent_wavevectors": 8, "frequency_cm-1": 44, "speed_km_per_s": 6.1, "lifetime_ps": 36, "percent_of_heat": 8.2}, {"branch": 1, "at": "q = (1/9, 1/9, 1/9)", "equivalent_wavevectors": 8, "frequency_cm-1": 21, "speed_km_per_s": 2.9, "lifetime_ps": 110, "percent_of_heat": 5.7}, {"branch": 2, "at": "q = (1/9, 1/9, 1/9)", "equivalent_wavevectors": 8, "frequency_cm-1": 21, "speed_km_per_s": 2.9, "lifetime_ps": 110, "percent_of_heat": 5.7}, {"branch": 2, "at": "q = (2/9, 0, 0)", "equivalent_wavevectors": 6, "frequency_cm-1": 27, "speed_km_per_s": 3.2, "lifetime_ps": 100, "percent_of_heat": 4.7}, {"branch": 1, "at": "q = (2/9, 0, 0)", "equivalent_wavevectors": 6, "frequency_cm-1": 27, "speed_km_per_s": 3.2, "lifetime_ps": 100, "percent_of_heat": 4.7}, {"branch": 1, "at": "q = (1/3, 1/9, 1/9)", "equivalent_wavevectors": 24, "frequency_cm-1": 42, "speed_km_per_s": 3.1, "lifetime_ps": 32, "percent_of_heat": 4.0}, {"branch": 3, "at": "q = (2/9, 0, 0)", "equivalent_wavevectors": 6, "frequency_cm-1": 48, "speed_km_per_s": 5.7, "lifetime_ps": 26, "percent_of_heat": 3.7}, {"branch": 2, "at": "q = (2/9, 2/9, 0)", "equivalent_wavevectors": 12, "frequency_cm-1": 39, "speed_km_per_s": 3.2, "lifetime_ps": 44, "percent_of_heat": 3.3}], "heat_capacity_weighted_anharmonic_linewidth_percent_of_frequency": 3.5, "cubic_forces_at_classical_thermal_displacements_percent_of_harmonic": 24, "four_phonon_percent_of_heat_carrying_phonons_scattering": 10, "tunnelling_percent_of_conductivity": 6}, "structure": {"origin_choice": 2, "cell": {"a": 8.925}, "sites": [["Zn", "8a", 0.125, 0.125, 0.125], ["In", "16d", 0.5, 0.5, 0.5], ["O", "32e", 0.256, 0.256, 0.256]], "relaxed_in": "r²SCAN", "starting_structure": "a calculated one from the Materials Project"}, "ground_state": {"method": "r²SCAN", "program": "dft", "energy_above_hull_meV_per_atom": 33, "magnetic_order": "none"}, "notes_on_the_results": {"notes": ["The conductivity would be 11% higher without four-phonon scattering, and unchanged in the relaxation-time approximation.", "Our own correction for the longest sound waves, which phono3py's mesh samples poorly, gives 15% of the conductivity.", "Tunnelling isn't calculated again for the mean values without four-phonon scattering, with one isotope of each element and in grains, but is held at 0.52 W/(m K).", "By the fitted force constants, the lowest optical mode at Γ is 80 cm⁻¹, with 93% of its kinetic energy on In; and the lowest mode of the waves that double the cell, at L, is 72 cm⁻¹, moving the atoms mostly across the wavevector, with 77% of its kinetic energy on In and 14% on O.", "A separate calculation of its harmonic spectrum, by frozen waves, found no imaginary mode at its own wavevectors.", "The remaining notes are on the crystal's structure and ground state.", "Learned potentials relaxed some other structures of this formula and put them higher, and DFT didn't calculate them, so one may still be lower."]}, "run_times": {"this_property": ["Drawing of randomly displaced supercells: 1 s on 4 vCPUs (Intel Xeon).", "r²SCAN single point, 40 runs: from 14 s (42 atoms, 12 k-points) to 3.7 min (70 atoms, 3×3×3 k-mesh) on 4 vCPUs, summing to 27 min.", "r²SCAN single point, 8 runs: from 10 s (42 atoms, 18 k-points) to 20 s (70 atoms, 9 k-points) on 16 vCPUs (AMD EPYC), summing to 1.7 min.", "r²SCAN DFPT permittivity and Born charges with their ground state (14 atoms, 5×5×5 k-mesh, further k-points of its own for the field's response): 33 s on 4 vCPUs (AMD EPYC 9R45).", "phono3py and FourPhonon, phonon Boltzmann transport with three-phonon scattering and randomly sampled four-phonon processes, after a fit of force constants to given forces (14 atoms, 729 three-phonon q-points): 86 s on 16 vCPUs (Intel Xeon).", "Together these used 2.6 vCPU-hours."]}}